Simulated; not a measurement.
{"formula": "V3O5", "space_group": "C2/c", "property": "surface energy and work function", "of": {"face": "(0 0 1)", "terminations": ["O, with V at 0.38 Å and O at 0.57 Å beneath it as cut", "O, with V at 0.36 Å and O at 0.72 Å beneath it as cut"]}, "method": {"name": "r²SCAN on a slab", "program": "dft", "known_error": "In our r²SCAN tests on four faces of Fe and Ni, work functions were 0.25 to 1.0 eV too low, and Fe's mean surface energy matched measurement; other magnets' are untested."}, "notes": ["The slab was started in the crystal's magnetic order, and no other was tried at the face.", "The surface stress is rough: in our test on one face of a metal, it went from 0.8 to 1.9 N/m with the mesh and the thickness.", "The moments are sizes, for each element's outermost atoms, however deep those lie. Each is within a sphere whose radius is about 0.4 of its atom's shortest bond, so a change in that bond at the face changes the value by that alone.", "The cut breaks 20.0 V–O (1.96 to 2.13 Å) bonds per nm², for the two new faces together.", "The slab's two sides differ, so its energy and stress are their means, and any pair of numbers is in the order of the terminations.", "The slab's atoms weren't shaken in DFT, so any distortion that orders the orbitals at the face may have been missed. In our tests with a U on six faces whose ions have a choice of orbitals, shaking lowered two surface energies, by 12 and 23%.", "The slab is bare and stoichiometric. A learned potential (PET-OMat) chose its cut and starting positions, from which r²SCAN relaxed it, with its middle held. A reconstruction may have been missed, and no other thickness was tried.", "The remaining notes are on the crystal's structure and ground state.", "Without a U, r²SCAN can turn an insulating oxide or halide with moments into a metal.", "r²SCAN can give a metal moments that are too large, or that the real one lacks, and can choose the wrong order."], "caution": "Some of these results are doubtful; see the notes after them.", "structure": {"cell": {"a": 10.032, "b": 4.971, "c": 7.003, "beta": 112.23}, "sites": [["V", "4a", 0, 0, 0], ["V", "8f", 0.1296, 0.4954, 0.2205], ["O", "4e", 0, 0.8054, 0.25], ["O", "8f", 0.0809, 0.3413, 0.4443], ["O", "8f", 0.1935, 0.1491, 0.1627]], "relaxed_in": "r²SCAN", "starting_structure": "a calculated one from the Materials Project", "slab": {"atoms": 32, "thickness_A": 13.0, "surface_cell": {"a": 4.97, "b": 5.6, "gamma": 116.4}}}, "values": {"mean_surface_energy_J_per_m2": 1.33, "work_function_eV": [4.59, 4.98], "mean_tensile_surface_stress_averaged_over_directions_N_per_m": -0.1, "outer_atoms_move_out_from_slab_middle_A": [{"O": 0.23}, {"O": 0.02}], "moment_within_spheres_of_topmost_atoms_μB": [{"V": 1.19}, {"V": 0.84}], "their_moment_within_spheres_in_the_crystal_μB": [{"V": 1.23}, {"V": 1.43}]}, "ground_state": {"method": "r²SCAN", "program": "dft", "energy_above_hull_meV_per_atom": 0, "magnetic_order": "ferromagnetic"}, "notes_on_the_results": {"notes": ["Relaxed in the learned potential, the crystal itself gains a little by distorting, which may have lowered this surface energy by up to 0.09 J/m².", "In r²SCAN+U (U = 1 eV on V) the crystal has a gap of 0.51 eV. Here it's relaxed and cut without the U, since our slabs can't be started from the orbitals that it fills with one. The slab's d or f electrons may still have settled in other orbitals than the crystal's, which isn't checked directly."]}, "run_times": {"this_property": ["The learned potential PET-OMat, first guess at the structure, which DFT may not use (16 atoms): 13 s on 4 vCPUs (Intel Xeon).", "The learned potential PET-OMat, screening and relaxations of candidate slabs, 5 runs: from 7 s (at most 96 atoms) to 4.9 min (at most 96 atoms, 14 faces) on 16 vCPUs (Intel Xeon), summing to 11 min.", "r²SCAN relaxation in a fixed cell, 3 runs (spin-polarised, cell with vacuum): from 19 min (32 atoms, 56 k-points, 12 steps) to 66 min (64 atoms, 32 k-points, 8 steps) on 16 vCPUs (Intel Xeon), summing to 2.4 h.", "r²SCAN relaxation in a fixed cell (128 atoms, 16 k-points, spin-polarised, cell with vacuum, 16 steps): 2.2 h on 32 vCPUs (AMD EPYC).", "r²SCAN single point, 6 runs (spin-polarised): from 1.8 min (16 atoms, 1,100 k-points) to 20 min (64 atoms, 66 k-points, cell with vacuum) on 16 vCPUs, summing to 54 min.", "r²SCAN single point (128 atoms, 30 k-points, spin-polarised, cell with vacuum): 27 min on 32 vCPUs (Intel Xeon).", "Together these used 139 vCPU-hours.", "These runs were for 4 cuts of its faces together."]}}